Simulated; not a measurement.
{"formula": "Cs3Pa3US8", "space_group": "R-3m", "property": "electric field gradients and quadrupole couplings", "method": {"name": "r²SCAN+rVV10", "program": "dft", "known_error": "In our tests on 74 crystals, none a known magnet or with a U, 83 quadrupole couplings lay typically 10% from the measured ones, but small ones can be far off, and in four salts with nearly degenerate d orbitals Fe's Mössbauer splittings were mostly 1.6 to 3 times too large."}, "notes": ["The gradients are for atoms at rest. Vzz is the tensor's principal value of largest size. A coupling is the size of eQVzz/h, for the isotope's tabulated quadrupole moment Q (Stone, IAEA, INDC(NDS)-0833, 2021). A site's number counts its element's sites in the structure's order.", "Spin–orbit coupling is left out, which can move the gradients at and beside Pa and U. In our tests it moved some heavy elements' by next to nothing, and Bi's in Bi₂Se₃ by over half.", "The gradients are those of the magnetic state, whose order, uneven filling of the orbitals or slight distortion can give a site a gradient or an asymmetry that the structure's symmetry forbids. Where it makes a site's atoms differ, the largest is given. An NQR line leaves out the hyperfine field of that order, which would split it.", "The remaining notes are on the crystal's structure and ground state.", "Few compounds of Pa have been made, so a missing competing phase is likelier than usual.", "A partly filled 5f shell has several states in r²SCAN, and a calculation can end in one that is up to 0.1 eV per atom above the lowest, with another gap and another ranking of the magnetic orders.", "The ground state's moments on protactinium and uranium are the spins alone, without the orbital moments that spin–orbit coupling brings. The real moments on protactinium and uranium, and their order, may be quite different, or they may vanish.", "r²SCAN puts the filled 5f levels of protactinium and uranium too high and the empty ones too low, which can close a gap.", "r²SCAN+rVV10 can give a metal moments that are too large, or that the real one lacks, and can choose the wrong order."], "caution": "Some of these results are doubtful; see the notes after them.", "values": {"sites": {"Cs": {"Vzz_1e21_V_per_m2": -14.1, "asymmetry": 0.58, "isotope": "133Cs", "quadrupole_coupling_size_MHz": 1.17, "highest_NQR_line_MHz": 0.241}, "Pa": {"Vzz_1e21_V_per_m2": null}, "U": {"Vzz_1e21_V_per_m2": null}, "S1": {"Vzz_1e21_V_per_m2": 0.18, "asymmetry": 0.0, "Vzz_axis": "along c", "isotope": "33S", "quadrupole_coupling_size_MHz": 0.306, "highest_NQR_line_MHz": 0.153}, "S2": {"Vzz_1e21_V_per_m2": -0.25, "asymmetry": 0.44, "Vzz_axis": "at 48° to its shortest bond (to Pa)", "isotope": "33S", "quadrupole_coupling_size_MHz": 0.424, "highest_NQR_line_MHz": 0.219}}}, "structure": {"cell": {"a": 8.062, "c": 24.67}, "sites": [["Cs", "9d", 0.5, 0, 0.5], ["Pa", "9e", 0.5, 0, 0], ["U", "3a", 0, 0, 0], ["S", "6c", 0, 0, 0.2713], ["S", "18h", 0.1651, 0.8349, 0.6048]], "relaxed_in": "r²SCAN+rVV10", "starting_structure": "a calculated one from the Alexandria database"}, "ground_state": {"method": "r²SCAN+rVV10", "program": "dft", "energy_above_hull_meV_per_atom": 48, "magnetic_order": "antiferromagnetic", "kind_of_order_is_decided_in_this_method": false}, "notes_on_the_results": {"notes": ["In 10²¹ V/m², Vzz comes out as +13.8 (asymmetry 0.40) at Pa and +15.6 (asymmetry 0.00) at U. That isn't given as a value, since the f shell may be partly filled, and this calculation can't be relied on for which of its orbitals are filled.", "At S1, a coarser mesh of k-points changes the gradient by 9%.", "By Löwdin's projections, S1's p orbital along the axis of Vzz holds 1.51 electrons, and the two across it 1.51 each on average; S2's p orbital along the axis of Vzz holds 1.51 electrons, and the two across it 1.52 each on average. These counts move charge from anions to cations, so they compare only between sites with like neighbours, and to about 0.03 electron. In our tests an imbalance of under 0.2 electron followed the gradient poorly.", "At Cs, a coarser mesh of k-points may change the gradient by up to a quarter, or by 0.04 × 10²¹ V/m² where it is small.", "The remaining notes are on the crystal's structure and ground state.", "The magnetic order is undecided, since the lowest states are too close to rank with confidence."]}, "run_times": {"this_property": ["r²SCAN+rVV10 single point with electric field gradients, 2 runs (30 atoms, spin-polarised): 2.1 min (196 k-points) and 2.2 min (50 k-points) on 16 vCPUs.", "r²SCAN+rVV10 single point (30 atoms, 100 k-points, spin-polarised): 3.2 min on 16 vCPUs (Intel Xeon).", "Together these used 2.0 vCPU-hours."]}}